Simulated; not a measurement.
{"formula": "Sr2MgNiSn6", "space_group": "P-3m1", "property": "electric field gradients and quadrupole couplings", "method": {"name": "r²SCAN", "program": "our DFT code", "known_error": "In our tests on 74 crystals, 83 quadrupole couplings of various elements lay typically 10% from the measured ones, and within 25% four times in five, though small ones can be far off."}, "notes": ["The gradients are for atoms at rest. Vzz is the tensor's principal value of largest size. A coupling is the size of eQVzz/h, for the isotope's tabulated quadrupole moment Q (Stone, IAEA, INDC(NDS)-0833, 2021).", "Spin–orbit coupling is left out, which can move the gradients at and beside Sn. In our tests it moved some heavy elements' by next to nothing, and Bi's in Bi₂Se₃ by over half.", "The gradient at Ni is less sure than the known error says. In our repeats of gradients over 0.3 × 10²¹ V/m² that passed our other checks, our DFT code's and VASP's sizes differed by over a quarter at 17 of 48 sites of Ni and 12 of 44 of Ir, against 4% of all others.", "The remaining notes are on the crystal's structure and ground state.", "r²SCAN puts grey tin, the reference for Sn, about 0.1 eV per atom too far below white tin, the metal (against the real difference in Mehl et al., arXiv:2010.07168). So a metal's formation energy can be about 0.1 eV too high for each Sn atom, as our fit to measured intermetallics also finds, with a wide scatter. That changes its energy above the hull only where elemental Sn is a competing phase."], "caution": "Some of these results are doubtful; see the notes after them.", "values": {"sites": {"Sr": {"Vzz_1e21_V_per_m2": -0.13, "asymmetry": 0.0, "isotope": "87Sr", "quadrupole_coupling_size_MHz": 0.94, "highest_NQR_line_MHz": 0.157}, "Mg": {"Vzz_1e21_V_per_m2": 0.05, "asymmetry": 0.0, "Vzz_axis": "along c (towards a neighbouring Ni)", "isotope": "25Mg", "quadrupole_coupling_size_MHz": 0.252, "highest_NQR_line_MHz": 0.075}, "Ni": {"Vzz_1e21_V_per_m2": -1.1, "asymmetry": 0.0, "isotope": "61Ni", "quadrupole_coupling_size_MHz": 4.32, "highest_NQR_line_MHz": 2.16}, "Sn": {"Vzz_1e21_V_per_m2": 2.04, "asymmetry": 0.82}}}, "structure": {"cell": {"a": 6.954, "c": 6.402}, "sites": [["Sr", "2d", "1/3", "2/3", 0.1845], ["Mg", "1a", 0, 0, 0], ["Ni", "1b", 0, 0, 0.5], ["Sn", "6i", 0.1891, 0.8109, 0.698]], "relaxed_in": "r²SCAN", "starting_structure": "a calculated one from the Alexandria database"}, "ground_state": {"method": "r²SCAN", "program": "our DFT code", "energy_above_hull_meV_per_atom": 129, "magnetic_order": "none"}, "notes_on_the_results": {"notes": ["At Mg, a coarser mesh of k-points changes the gradient by 25%.", "At Sr, Ni and Sn, a coarser mesh of k-points may change the gradient by up to a quarter, or by 0.04 × 10²¹ V/m² where it is small.", "Where the asymmetry is near 1, Vzz's sign and axis say little."]}, "run_times": {"this_property": ["Our DFT code, r²SCAN single point with electric field gradients, 2 runs (10 atoms): 12 s (1,440 k-points) and 12 s (810 k-points) on 16 vCPUs (AMD EPYC)."]}}